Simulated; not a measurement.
{"formula": "YNi4Si", "space_group": "Cmmm", "property": "phonon-limited electrical resistivity", "method": {"name": "Harmonic phonons and their coupling to the electrons by linear response in r²SCAN, without spin–orbit coupling, and then the Boltzmann equation, whose result our own script scales to the converged plasma energy", "program": "dft", "known_error": "In our tests it gave 0.35 to 1.6 times the measured resistivities of 37 compounds, and typically 0.85 times."}, "notes": ["The mesh of phonons stands for a supercell 12 Å wide. The electrons' smearing of 0.4 eV, with which the phonons were calculated, can hide a weak charge-density wave. For the sums over the Fermi surface, the phonons and their coupling were interpolated onto a much denser mesh.", "The resistivity that is given without an axis is the inverse of the conductivity's mean over directions, the mean free path is a mean too, and the plasma energy a root mean square.", "In our tests on 20 superconductors, λ in r²SCAN was typically 1.5 times the value inferred from experiment."], "caution": "Some of these results are doubtful; see the notes after them.", "structure": {"cell": {"a": 5.029, "b": 8.121, "c": 3.909}, "sites": [["Y", "2a", 0, 0, 0], ["Ni", "4f", 0.25, 0.25, 0.5], ["Ni", "4i", 0, 0.3418, 0], ["Si", "2c", 0.5, 0, 0.5]], "relaxed_in": "r²SCAN", "starting_structure": "a calculated one from the Materials Project"}, "values": {"resistivity_300K_microohm_cm": 15, "resistivity_by_axis_300K_microohm_cm": {"a": 19, "b": 12, "c": 15}, "resistivity_rise_300K_percent_per_K": 0.38, "resistivity_77K_microohm_cm": 1.8, "resistivity_of_8nm_wire_along_best_of_three_axes_300K_microohm_cm": 23, "current_weighted_mean_free_path_300K_nm": 8.5, "drude_lifetime_300K_fs": 17, "electronic_thermal_conductivity_by_wiedemann_franz_300K_W_per_m_K": 49, "plasma_energy_eV": 4.4, "plasma_energy_by_axis_eV": {"a": 3.9, "b": 5.1, "c": 4.3}, "root_mean_square_fermi_speed_1e6_m_per_s": 0.42, "states_of_both_spins_at_fermi_level_per_eV_per_atom": 0.58, "electron_phonon_coupling_lambda": 0.27, "transport_electron_phonon_coupling": 0.27, "phonon_energy_below_which_half_of_the_transport_coupling_lies_meV": 20, "phonon_energy_below_which_half_of_the_resistivity_at_77K_lies_meV": 18}, "ground_state": {"method": "r²SCAN", "program": "dft", "energy_above_hull_meV_per_atom": 0, "magnetic_order": "none"}, "notes_on_the_results": {"notes": ["In μΩ cm, the resistivity is 1207 times the transport coupling, λ_tr, over the square of the plasma energy in eV, times 0.93 for how fully 300 K excites the phonons, and times 0.98 for the rest: the current favours the states that scatter least, and the bands change within kT of the Fermi level. The rise with temperature and the value at 77 K are by Ziman's formula, which at 77 K lay 10 to 80% above the full Boltzmann equation in our tests.", "The wire is a square one along b, the best of three directions at right angles, whose walls scatter every electron diffusely. Wires in other directions may differ: in our two tests on cubic metals, they gave up to 7% more in NiAl, and about twice as much in ReO₃.", "The mean free path isn't scaled to the converged plasma energy, and its convergence with the mesh for the Fermi surface wasn't checked. With an eighth of the points on the mesh for the Fermi surface, the resistivity comes out within 1%, and the wire's differs by 9%. The full mesh's density of states is within 3% of the converged one. The phonons' own mesh wasn't refined. The phonons were calculated directly at none of the wavevectors that would double the primitive cell, so an instability there could be missed."]}, "run_times": {"this_property": ["r²SCAN single point, 2 runs (6 atoms): 7 s (120 k-points) and 18 s (1,080 k-points) on 4 vCPUs (AMD EPYC).", "r²SCAN relaxation (6 atoms, 504 k-points, 4 steps): 20 s on 4 vCPUs (AMD EPYC).", "r²SCAN DFPT electron–phonon coupling with its ground state, Boltzmann resistivity and Eliashberg equations (6 atoms, 9×9×9 k-mesh, 3×3×3 q-mesh, 22×22×22 fine k- and q-mesh): 70 min on 60 vCPUs (AMD EPYC).", "Together these used 70 vCPU-hours."]}}